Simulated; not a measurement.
{"formula": "HoS", "space_group": "Fm-3m", "property": "surface energy and work function", "of": {"face": "(1 1 0)", "termination": "HoS, with HoS at 1.93 Å beneath it as cut"}, "method": {"name": "r²SCAN on a slab", "program": "our DFT code", "known_error": "In our r²SCAN tests, work functions were 0.2 eV too low on average and up to 0.7 (37 faces of 16 crystals), and five elements' mean surface energies within 21% of measurement; compounds' are untested."}, "notes": ["The surface stress is rough: in our test on one face of a metal, it went from 0.8 to 1.9 N/m with the mesh and the thickness.", "The cut breaks 18.9 Ho–S (2.74 Å) bonds per nm², for the two new faces together.", "The slab is bare and stoichiometric. A learned potential (PET-OMat) chose its cut and starting positions, from which r²SCAN relaxed it. A reconstruction may have been missed, and no other thickness was tried.", "The remaining notes are on the crystal's structure and ground state.", "Ho is calculated as trivalent, with its 4f electrons held in the core, so their moment and levels are left out. Its PAW file is pslibrary's, regenerated with an added f projector that was set by agreement with VASP."], "structure": {"cell": {"a": 5.47}, "sites": [["Ho", "4a", 0, 0, 0], ["S", "4b", 0.5, 0.5, 0.5]], "relaxed_in": "r²SCAN", "starting_structure": "a measured one from the Crystallography Open Database", "slab": {"atoms": 16, "thickness_A": 15.5, "surface_cell": {"a": 3.87, "b": 5.47, "gamma": 90.0}}}, "values": {"surface_energy_J_per_m2": 1.2, "work_function_eV": 2.81, "tensile_surface_stress_averaged_over_directions_N_per_m": 1.4, "outer_atoms_move_out_from_slab_middle_A": {"Ho": -0.17, "S": 0.07}}, "ground_state": {"method": "r²SCAN", "program": "our DFT code", "energy_above_hull_meV_per_atom": 0, "magnetic_order_without_4f_moments": "none"}, "notes_on_the_results": {"notes": ["Another cut of this face gives 1.07 J/m²."]}, "run_times": {"this_property": ["The learned potential PET-OMat, first guess at the structure, which DFT may not use (2 atoms): 10 s on 4 vCPUs (AMD EPYC).", "The learned potential PET-OMat, screening and relaxations of candidate slabs, 3 runs (at most 112 atoms): from 24 s (1 face) to 39 s (7 faces) on 16 vCPUs (AMD EPYC), summing to 92 s.", "Our DFT code, r²SCAN relaxation in a fixed cell, 5 runs (cell with vacuum, 5 steps): from 10 s (10 atoms, 100 k-points) to 35 s (32 atoms, 35 k-points) on 16 vCPUs (AMD EPYC), summing to 1.7 min.", "Our DFT code, r²SCAN single point, 7 runs: from 18 s (2 atoms, 4,116 k-points) to 49 s (4 atoms, 2,380 k-points) on 4 vCPUs (AMD EPYC), summing to 3.8 min.", "Our DFT code, r²SCAN single point, 3 runs (cell with vacuum): from 22 s (16 atoms, 140 k-points) to 2.0 min (32 atoms, 70 k-points) on 16 vCPUs, summing to 3.0 min.", "Together these used 1.9 vCPU-hours.", "These runs were for 5 cuts of its faces together."]}}